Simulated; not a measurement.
{"series": "The ions of HfH2Fₙ, in the gas", "what_changes": "the number of F ligands, n", "about": "These values are gathered from the members' own records, and the series may have further members that aren't given here. A pair of members is compared in the methods that have both. The methods disagree on it if two put it in opposite orders, each by more than any stated margin, and it's otherwise too close to tell if one is within that margin. Signs are counted likewise. A percentage is null where the mean size is within the margin. Agreement between methods doesn't show that they're right.", "quantities": [{"quantity": "the vertical ionisation energy, in eV", "methods_and_checks": ["Single points in PySCF, in a triple-zeta basis with diffuse functions (quadruple zeta for CCSD(T)), on ωB97X-D3(BJ) structures, with a shared spin–orbit shift and, unless the value is vertical, zero-point energy. A member may never have been made. The check that follows covers only the members that are marked as within it. On 24 measured vertical ionisation energies of transition metals' compounds (d⁰ and d¹⁰ halides and oxides, metallocenes and two carbonyls), ωB97M-V is off by a mean of 0.22 eV (2.3%), which passes the limit of 5% that was set beforehand, as do its trends."], "members": [{"member": "HfH2", "note": "In ωB97M-V, HfH2 is a mixture of spins (⟨S²⟩ is 0.32, against 0.00 for a pure singlet), and no energy is corrected for that.", "ωB97M-V": 7.31, "PBE0-D3(BJ)": 7.28, "r²SCAN-D4": 7.36, "B2GP-PLYP-D3(BJ)": 7.21, "CCSD(T)": 7.3}, {"member": "HfH2F", "note": "HfH2F keeps 1 imaginary mode, of up to 115i cm⁻¹, which pushing the atoms that way didn't remove.", "ωB97M-V": 7.94, "PBE0-D3(BJ)": 8.04, "r²SCAN-D4": 8.15, "B2GP-PLYP-D3(BJ)": 7.97, "CCSD(T)": 7.92}, {"member": "HfH2F2", "ωB97M-V": 11.42, "PBE0-D3(BJ)": 11.16, "r²SCAN-D4": 11.03, "B2GP-PLYP-D3(BJ)": 11.3, "CCSD(T)": 11.41}], "agreement": {"margin": 0.05, "all methods": {"on_each_member's_sign": {"agree": 3, "disagree": 0}, "on_each_pair's_order": {"agree": 3, "disagree": 0}}, "PBE0-D3(BJ) against ωB97M-V": {"on_each_member's_sign": {"agree": 3, "disagree": 0}, "on_each_pair's_order": {"agree": 3, "disagree": 0}, "mean_difference": -0.0633, "mean_absolute_difference_as_percent_of_the_mean_size": 1.5, "mean_absolute_difference_in_changes_between_members_as_percent_of_their_mean_size": 8.8}, "r²SCAN-D4 against ωB97M-V": {"on_each_member's_sign": {"agree": 3, "disagree": 0}, "on_each_pair's_order": {"agree": 3, "disagree": 0}, "mean_difference": -0.0433, "mean_absolute_difference_as_percent_of_the_mean_size": 2.4, "mean_absolute_difference_in_changes_between_members_as_percent_of_their_mean_size": 14.6}, "B2GP-PLYP-D3(BJ) against ωB97M-V": {"on_each_member's_sign": {"agree": 3, "disagree": 0}, "on_each_pair's_order": {"agree": 3, "disagree": 0}, "mean_difference": -0.0633, "mean_absolute_difference_as_percent_of_the_mean_size": 0.9, "mean_absolute_difference_in_changes_between_members_as_percent_of_their_mean_size": 3.6}, "CCSD(T) against ωB97M-V": {"on_each_member's_sign": {"agree": 3, "disagree": 0}, "on_each_pair's_order": {"agree": 3, "disagree": 0}, "mean_difference": -0.0133, "mean_absolute_difference_as_percent_of_the_mean_size": 0.1, "mean_absolute_difference_in_changes_between_members_as_percent_of_their_mean_size": 0.2}}}, {"quantity": "the adiabatic ionisation energy, in eV", "methods_and_checks": ["Single points in PySCF, in a triple-zeta basis with diffuse functions (quadruple zeta for CCSD(T)), on ωB97X-D3(BJ) structures, with a shared spin–orbit shift and, unless the value is vertical, zero-point energy. A member may never have been made. Each ion has the lowest form that any start reached. Other isomers weren't searched for, and may lie lower. The check that follows covers only the members that are marked as within it. On 23 measured adiabatic ionisation energies of transition metals' compounds (small oxides, carbonyls, Cp compounds and three monofluorides), ωB97M-V is off by a mean of 0.22 eV (2.9%), which passes the limit of 5% that was set beforehand, as do its trends."], "members": [{"member": "HfH2", "note": "In ωB97M-V, HfH2 is a mixture of spins (⟨S²⟩ is 0.32, against 0.00 for a pure singlet), and no energy is corrected for that.", "ωB97M-V": 7.07, "PBE0-D3(BJ)": 7.02, "r²SCAN-D4": 7.07, "B2GP-PLYP-D3(BJ)": 6.96, "CCSD(T)": 7.08}, {"member": "HfH2F", "note": "HfH2F keeps 1 imaginary mode, of up to 115i cm⁻¹, which pushing the atoms that way didn't remove.", "ωB97M-V": 7.43, "PBE0-D3(BJ)": 7.46, "r²SCAN-D4": 7.51, "B2GP-PLYP-D3(BJ)": 7.44, "CCSD(T)": 7.44}, {"member": "HfH2F2", "note": "HfH2F2⁺ has 1 new H–H contact at a bonding distance (0.76 Å). So this value isn't comparable with an intact ion's.", "ωB97M-V": 9.42, "PBE0-D3(BJ)": 9.27, "r²SCAN-D4": 9.2, "B2GP-PLYP-D3(BJ)": 9.27, "CCSD(T)": 9.33}], "agreement": {"margin": 0.05, "all methods": {"on_each_member's_sign": {"agree": 3, "disagree": 0}, "on_each_pair's_order": {"agree": 3, "disagree": 0}}, "PBE0-D3(BJ) against ωB97M-V": {"on_each_member's_sign": {"agree": 3, "disagree": 0}, "on_each_pair's_order": {"agree": 3, "disagree": 0}, "mean_difference": -0.0567, "mean_absolute_difference_as_percent_of_the_mean_size": 1.0, "mean_absolute_difference_in_changes_between_members_as_percent_of_their_mean_size": 7.7}, "r²SCAN-D4 against ωB97M-V": {"on_each_member's_sign": {"agree": 3, "disagree": 0}, "on_each_pair's_order": {"agree": 3, "disagree": 0}, "mean_difference": -0.0467, "mean_absolute_difference_as_percent_of_the_mean_size": 1.3, "mean_absolute_difference_in_changes_between_members_as_percent_of_their_mean_size": 12.8}, "B2GP-PLYP-D3(BJ) against ωB97M-V": {"on_each_member's_sign": {"agree": 3, "disagree": 0}, "on_each_pair's_order": {"agree": 3, "disagree": 0}, "mean_difference": -0.0833, "mean_absolute_difference_as_percent_of_the_mean_size": 1.1, "mean_absolute_difference_in_changes_between_members_as_percent_of_their_mean_size": 6.8}, "CCSD(T) against ωB97M-V": {"on_each_member's_sign": {"agree": 3, "disagree": 0}, "on_each_pair's_order": {"agree": 3, "disagree": 0}, "mean_difference": -0.0233, "mean_absolute_difference_as_percent_of_the_mean_size": 0.5, "mean_absolute_difference_in_changes_between_members_as_percent_of_their_mean_size": 4.3}}}, {"quantity": "the adiabatic electron affinity, in eV", "methods_and_checks": ["Single points in PySCF, in a triple-zeta basis with diffuse functions (quadruple zeta for CCSD(T)), on ωB97X-D3(BJ) structures, with a shared spin–orbit shift and, unless the value is vertical, zero-point energy. A member may never have been made. Each ion has the lowest form that any start reached. Other isomers weren't searched for, and may lie lower. The check that follows covers only the members that are marked as within it. On 36 measured adiabatic electron affinities of transition metals' compounds (mostly oxides and carbonyls, with only two halides), ωB97M-V is off by a mean of 0.20 eV (9.8%), which passes the limit of 12% that was set beforehand, as do its trends."], "members": [{"member": "HfH2", "note": "It's within the check. In ωB97M-V, HfH2 is a mixture of spins (⟨S²⟩ is 0.32, against 0.00 for a pure singlet), and no energy is corrected for that. In the reference determinant of B2GP-PLYP-D3(BJ), HfH2⁻ is a mixture of spins (⟨S²⟩ is 1.10, against 0.75 for a pure doublet), which makes B2GP-PLYP-D3(BJ) less sure.", "ωB97M-V": 0.54, "PBE0-D3(BJ)": 0.59, "r²SCAN-D4": 0.63, "B2GP-PLYP-D3(BJ)": 0.51, "CCSD(T)": 0.67}, {"member": "HfH2F", "note": "HfH2F keeps 1 imaginary mode, of up to 115i cm⁻¹, which pushing the atoms that way didn't remove. In the reference determinant of CCSD(T), HfH2F⁻ is a mixture of spins (⟨S²⟩ is 0.33, against 0.00 for a pure singlet), which makes CCSD(T) less sure.", "ωB97M-V": 0.62, "PBE0-D3(BJ)": 0.56, "r²SCAN-D4": 0.61, "B2GP-PLYP-D3(BJ)": 0.62, "CCSD(T)": 0.75}, {"member": "HfH2F2", "ωB97M-V": 0.31, "PBE0-D3(BJ)": 0.36, "r²SCAN-D4": 0.4, "B2GP-PLYP-D3(BJ)": 0.27, "CCSD(T)": 0.33}], "agreement": {"margin": 0.05, "all methods": {"on_each_member's_sign": {"agree": 3, "disagree": 0}, "on_each_pair's_order": {"agree": 2, "disagree": 0, "too_close_to_tell": 1}}, "PBE0-D3(BJ) against ωB97M-V": {"on_each_member's_sign": {"agree": 3, "disagree": 0}, "on_each_pair's_order": {"agree": 2, "disagree": 0, "too_close_to_tell": 1}, "mean_difference": 0.0133, "mean_absolute_difference_as_percent_of_the_mean_size": 10.9, "mean_absolute_difference_in_changes_between_members_as_percent_of_their_mean_size": 35.5}, "r²SCAN-D4 against ωB97M-V": {"on_each_member's_sign": {"agree": 3, "disagree": 0}, "on_each_pair's_order": {"agree": 2, "disagree": 0, "too_close_to_tell": 1}, "mean_difference": 0.0567, "mean_absolute_difference_as_percent_of_the_mean_size": 12.9, "mean_absolute_difference_in_changes_between_members_as_percent_of_their_mean_size": 32.3}, "B2GP-PLYP-D3(BJ) against ωB97M-V": {"on_each_member's_sign": {"agree": 3, "disagree": 0}, "on_each_pair's_order": {"agree": 3, "disagree": 0}, "mean_difference": -0.0233, "mean_absolute_difference_as_percent_of_the_mean_size": 4.8, "mean_absolute_difference_in_changes_between_members_as_percent_of_their_mean_size": 12.9}, "CCSD(T) against ωB97M-V": {"on_each_member's_sign": {"agree": 3, "disagree": 0}, "on_each_pair's_order": {"agree": 3, "disagree": 0}, "mean_difference": 0.0933, "mean_absolute_difference_as_percent_of_the_mean_size": 19.0, "mean_absolute_difference_in_changes_between_members_as_percent_of_their_mean_size": 35.5}}}, {"quantity": "the peak of the total cross section for ionisation by electrons, in Å²", "methods_and_checks": ["The binary-encounter-Bethe (BEB) model, on PySCF's Hartree–Fock orbitals with its threshold moved to DFT's ionisation energy, or on G₀W₀'s levels from ωB97X-D3(BJ). Both have core potentials beyond Ne. On 1 measured peak cross section of a transition metal's compound, BEB on Hartree–Fock's levels is off by 0.30 Å² (2.0%), but that is too few to judge."], "members": [{"member": "HfH2", "note": "In ωB97M-V, HfH2 is a mixture of spins (⟨S²⟩ is 0.32, against 0.00 for a pure singlet), and no energy is corrected for that.", "BEB on Hartree–Fock's levels": 7.0, "BEB on G₀W₀'s levels": 7.5}, {"member": "HfH2F", "note": "HfH2F keeps 1 imaginary mode, of up to 115i cm⁻¹, which pushing the atoms that way didn't remove.", "BEB on Hartree–Fock's levels": 6.35, "BEB on G₀W₀'s levels": 7.06}, {"member": "HfH2F2", "BEB on Hartree–Fock's levels": 6.3, "BEB on G₀W₀'s levels": 7.23}], "agreement": {"BEB on G₀W₀'s levels against BEB on Hartree–Fock's levels": {"on_each_member's_sign": {"agree": 3, "disagree": 0}, "on_each_pair's_order": {"agree": 2, "disagree": 1}, "mean_difference": 0.713, "mean_absolute_difference_as_percent_of_the_mean_size": 10.9, "mean_absolute_difference_in_changes_between_members_as_percent_of_their_mean_size": 61.4}}}, {"quantity": "the mean static electronic polarisability, in Å³", "methods_and_checks": ["ωB97M-V without its VV10 term, in PySCF, with all electrons in x2c-TZVPPall and diffuse functions. The polarisability is the electronic part alone, from the dipole in small static fields. The check that follows covers only the members that are marked as within it. On 16 measured polarisabilities (of hydrides, halides, three metallocenes and OsO4), ωB97M-V is off by a mean of 0.31 Å³ (3.6%), which passes the limit of 6% that was set beforehand, as do its trends."], "members": [{"member": "HfH2", "note": "In ωB97M-V, HfH2 is a mixture of spins (⟨S²⟩ is 0.32, against 0.00 for a pure singlet), and no energy is corrected for that.", "ωB97M-V": 10.9}, {"member": "HfH2F", "note": "HfH2F keeps 1 imaginary mode, of up to 115i cm⁻¹, which pushing the atoms that way didn't remove.", "ωB97M-V": 7.98}, {"member": "HfH2F2", "ωB97M-V": 6.18}]}]}